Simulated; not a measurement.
{"formula": "LaAlO3", "space_group": "Cmcm", "property": "point defect", "of": {"defect": "Mg on La's site", "site": ["La", "8e", 0.3292, 0, 0]}, "method": {"name": "HSE06 supercell at one k-point, with the atoms held where r²SCAN left them after a search in PBEsol, and corrected for its size", "program": "VASP 6.6.1, with our DFT code for the band gap and the permittivities, and pydefect 0.10.1 for the correction", "known_error": "Only two deep acceptors' levels were checked, which were 0.06 and 0.13 eV deeper than measured; it binds localised holes less deeply than our study in r²SCAN, by up to 2 eV in the widest gaps."}, "notes": ["Only the nearest neighbours are listed, so longer bonds may be left out.", "The remaining notes are on the crystal's structure and ground state.", "The gap in r²SCAN is typically 20 to 30% too narrow, by our tests."], "caution": "Some of these results are doubtful; see the notes after them.", "values": {"host_band_gap_eV": 6.08, "stable_charges": null, "transition_levels": [{"charges": "+2/0", "above_valence_band_eV": null, "below_conduction_band_eV": null}, {"charges": "0/-1", "above_valence_band_eV": 0.89, "below_conduction_band_eV": 5.19}]}, "structure": {"cell": {"a": 12.304, "b": 7.095, "c": 10.177}, "sites": [["La", "4a", 0, 0, 0], ["La", "8e", 0.3292, 0, 0], ["Al", "4c", 0, 0.406, 0.25], ["Al", "8g", 0.1289, 0.7944, 0.25], ["O", "4c", 0, 0.9042, 0.25], ["O", "8f", 0, 0.3118, 0.0911], ["O", "8g", 0.1191, 0.5458, 0.25], ["O", "16h", 0.1773, 0.1565, 0.5936]], "relaxed_in": "r²SCAN", "starting_structure": "a calculated one from the Alexandria database"}, "ground_state": {"method": "r²SCAN", "program": "our DFT code", "energy_above_hull_meV_per_atom": 50, "magnetic_order": "none"}, "notes_on_the_results": {"notes": ["Charges from +3 to −1 were calculated, in a supercell of 90 atoms whose images lie 10.2 Å apart. There, at one mean-value k-point, away from Γ, VASP relaxed 19 defect structures with PBEsol, and then, with r²SCAN, the best at each charge that the defect held. A relaxation stops, often at its first step in the second functional, once it is predicted to gain under 4 meV more in the first or 8 meV in the second, and that gain is counted. One that runs out of steps may have up to 50 meV left. The size correction (after Kumagai and Oba) uses a static permittivity of 10.8 to 15.0 by axis. Of two sites it is on the one that is lowest at a charge of −1, by 0.10 eV in PBEsol. Its other charges were started only there, and on another site its levels may differ.", "VASP then ran HSE06 on five of the defect's structures and on the perfect cell, with the atoms held. Those are the states that were stable in r²SCAN or might become so, and the hybrid hasn't tested any other charge. The valence-band top is the perfect cell's highest level, moved by r²SCAN's step from its k-point to the true top, and the gap of 6.1 eV is HSE06's by our DFT code.", "The study in r²SCAN has these doubts. The closed shell at a charge of +1 came out unstable beside a stable open one, from whose structure it wasn't started. So a lower form or spin of it may have been missed, and its energy and levels aren't settled. By this method a hole also traps itself in the perfect crystal, by 0.72 eV, so no more than the rest of its depth binds it to the defect. The hybrid ran only on its structures, so a level beside a charge of +1 isn't settled here either.", "As the Fermi level rises through the gap, the defect's charge seems to go from +2 to 0, then −1. (+2/0) isn't settled, and came out 0.67 eV above the valence-band top and 5.41 eV below the conduction-band bottom. It takes more than one electron at once (negative U), and there the charge +1 lies 0.31 eV higher. (0/−1) lies 0.89 eV above the valence-band top and 5.19 eV below the conduction-band bottom.", "Counting from the valence-band top, the study from r²SCAN's energies, in the same gap, has (+2/0) unsettled at 0.22 eV; (0/−1) at 1.52 eV. That study's energy at a charge of 0 isn't plain r²SCAN's, whose self-interaction tends to spread a carrier. The trapped hole's energy is taken from its orbital, as calculated in the same structure without that carrier. Not all of that study's levels are settled.", "At a charge of −1, it has 4 O at 1.96 to 2.31 Å, where La had 8 O at 2.37 to 2.66 Å (of which 4 O are now 3.29 to 3.49 Å away), and lies 0.8 Å off the site. At a charge of 0, with one unpaired electron and 81% of the atoms' spin on one O, it has 4 O at 1.98 to 2.24 Å, where La had 8 O at 2.37 to 2.66 Å (of which 4 O are now 3.34 to 3.46 Å away), and lies 0.9 Å off the site. At a charge of +2, with one unpaired electron and 91% of the atoms' spin on two O, it has 6 O at 2.04 to 2.70 Å, where La had 8 O at 2.37 to 2.66 Å (of which 2 O are now 2.59 to 2.92 Å away), and lies 0.6 Å off the site, and one O atom has moved 1.7 Å off its site, and two O have formed a bond of 1.36 Å.", "At a charge of +2, HSE06 leaves a force of 1.3 eV/Å, net of any in the perfect cell, on an atom, so that state might gain up to some tenths of an eV by relaxing. With self-interaction taken out, the study in r²SCAN traps a hole 1.52 eV from the valence-band top, at a charge of 0. Methods can differ by half an eV or more on such a carrier, even on one structure.", "Much of the conduction-band bottom lies on La, whose 4f levels r²SCAN misplaces, so the defect's levels are less sure than usual.", "HSE06 often makes so wide a gap too narrow, by a few tenths of an eV or, in the widest, by over 2 eV, so levels may lie further from one edge or both than is given, and one just inside the true gap may be missed.", "The remaining notes are on the crystal's structure and ground state.", "The crystal lies 50 meV per atom above another structure of this formula, a measured one (COD 1521190) in space group R-3c."]}, "run_times": {"this_property": ["Our DFT code, r²SCAN single point (30 atoms, 24 k-points): 14 s on 4 vCPUs (AMD EPYC).", "Our DFT code, HSE06 single point with band energies (30 atoms, 18 k-points, bands at 1 k-point): 3.4 min on 16 vCPUs (AMD EPYC).", "Our DFT code, r²SCAN single point with band energies (30 atoms, 48 k-points, bands at 4 k-points): 19 s on 4 vCPUs (AMD EPYC).", "Our DFT code, r²SCAN DFPT Γ-point phonons, permittivity and Born charges with their ground state (30 atoms, 24 k-points, further k-points of its own for the field's response): 66 s on 16 vCPUs (AMD EPYC).", "pydefect, finite-size charge corrections, 34 runs: 2 to 5 s each on 4 vCPUs, summing to 95 s.", "Its runs, timed or not, include those on the perfect crystal, and the semilocal search for the defect's structures."]}}